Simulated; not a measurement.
{"title": "A matched pair for the selective deposition of Mo: Mo(CO)₆, with hexyne as the inhibitor, on TiN(100) and on SiO₂", "precursor": "Mo(CO)₆ [hexacarbonylmolybdenum]", "inhibitor": "hexyne [3-hexyne]", "co-reactant": "H₂ [hydrogen]", "series": ["Selective deposition: each precursor, after hexyne [3-hexyne], on two surfaces. The first is bare TiN(100), and the second is amorphous SiO₂ with 4.1 OH per nm²", "Selective deposition: Mo(CO)₆ [hexacarbonylmolybdenum], after each inhibitor, on two surfaces. The first is bare TiN(100), and the second is amorphous SiO₂ with 4.1 OH per nm²"], "method": "Plane-wave PAW DFT, on periodic slabs. Learned potentials quenched any glass and proposed the poses and paths, and r²SCAN+rVV10 refined the lowest, so it gives the structures, bond lengths and charges. The other functionals' energies are single points on those structures, with hybrids only where the slab has a gap. A lower pose or path may exist, and only a few sorts of first reaction were searched. On a layer those were up to three sorts at what is left of the surface, and one attack on the inhibitor.", "known_errors": "Such calculations failed our test of whether they predict a measured selectivity. A kinetic rule, which we fixed beforehand, turned their energies into a call of growth on one surface, on the other, or with no selectivity. It was right for 22 of 50 published cases (44%), where always saying “no selectivity” is right for 25. Of the 25 selective cases it got 6 and had 3 backwards, and it called 9 of the other 25 selective. Where all the functionals agreed it was right for 19 of 38. On 24 further cases it got 11, as does that same guess. This tests the slabs, the energies and that rule together, and says nothing of any one energy's accuracy. The simpler comparisons of rates that are given here weren't tested themselves, and neither they nor the methods' agreement should be read as a forecast of whether or where a film grows. Each surface is one small, ideal patch, which is taken to stay as it is. A rate is that of the most reactive site that was found, however scarce, so a face with few such sites can seem as reactive as one with many. Steps, grain boundaries, dirt, later reactions, the precursor's decomposition in the gas and the growth of nuclei are left out, so a ratio of first steps' rates isn't a film's selectivity. This method's transition states missed our check against measurements: r²SCAN+rVV10 put 18 of 19, mostly of small molecules on silicon and metals, lower against the gas than experiments do, and was off by 0.38 eV on average (76% of their mean size, or 3.7 decades in a rate at 250 °C), and rev-vdW-DF2 by 0.30 eV (59%). A second check judged r²SCAN+rVV10's mean errors by pass marks that we fixed beforehand. Its measurements are mostly of small molecules, and its desorptions mostly of weakly bound ones, near 200 K. The 55 free-energy barriers to desorption from metals were 22% off, mostly too high, which passes, but is no better than guessing one value for all (rev-vdW-DF2 was 30% off, mostly too low, and misses). Without Au and Ag r²SCAN+rVV10's error is 32%, which would miss. The 31 on bare oxides and graphite were 18% off, which passes (rev-vdW-DF2 was 29% off, and misses). The 20 prefactors of desorption were 1.5 decades off, mostly too high, which only just passes, but is no better than guessing one value for all. The 16 free-energy barriers to a first reaction on metals were 26% off, mostly too low, which misses (rev-vdW-DF2 was 26% off, mostly too low, and misses). The 14 free-energy barriers to a layer's decomposition on metals were 51% off, mostly too high, which misses, and is no better than guessing one value for all (rev-vdW-DF2 was 50% off, and misses). The worst was four times too high, in a perfect layer that left its fragments no free site, and 3 more layers gave no value. The 10 chances that a precursor reacts at a collision were 4.2 decades off, too high in 8, which misses, and is no better than guessing one value for all (rev-vdW-DF2 was 4.0 decades off, too high in 8, and misses). About half of those references are our estimates from the dose that saturates a face, whereas the calculation is for its best site. The 12 chances that H₂ or CH₄ reacts at a collision with a metal were 1.6 decades off, too high in 12, which passes (rev-vdW-DF2 was 1.0 decades off, too high in 10, and passes). The 43 full layers' densities were 27% off, which misses. On metals the outcome was right for 42 of 43 molecules that react on heating, and 18 of 27 that leave whole, which misses. Another 5 of its slowest cases hadn't ended. No rate was checked for a precursor of Mo, Ru or Hf, on a native oxide, or for any precursor on a layer. The SiO₂ slab isn't in its lowest form. The values here count from the slab as it was prepared, unless they say otherwise.", "definitions": "Energies are electronic ones, in eV, with no zero-point term. A binding energy, a top and a reaction energy count from the surface and the molecule apart, and are negative where they lie lower. A reaction's top is its highest saddle, or what stands in for one, and its products may lie higher still. Its barrier is that top above the whole molecule's bound state, as it's given. No barrier was searched between that state and the gas or a path's start, so the desorption barrier is taken as the binding's size. A reaction's values are those of the site where its path was followed, and its product may lie lower at another. A table of the fastest reaction's rates takes each method's own fastest at each temperature. But on a layer each reaction's way in from the gas was followed too, and gives the top where it's the harder step. A layer's loss counts from the intact layer, with any co-reactant apart. It's that of one of the better-held molecules, so a weaker one may go sooner, and the last ones later. A method that has no value for it is given r²SCAN+rVV10's in the fates. Those and the uptakes are a freshly dosed layer's, before any co-reactant. A star marks what is bound to the surface, and ·H a molecule or ligand that has taken up a hydrogen.", "rates": {"about": "Rates are by transition-state theory, from each named method's energies on r²SCAN+rVV10's structures, with a value for each temperature. The spread is the range of the methods' logarithms. rev-vdW-DF2 and optB88-vdW are close kin, so their agreement shows little. Gases are ideal, with their translation, rigid rotation, symmetry number and spin. Calculated vibrations are r²SCAN+rVV10's harmonic ones, of the whole molecule and of the surface's light atoms that it engages. A small imaginary one counts as real, and any under 50 cm⁻¹ is raised to that. Estimated vibrations come from a rule of ours, which turns a gas's rigid motions into soft vibrations and is fitted to calculated ones, so their prefactors are only typical ones. On 919 calculated states, most of them outside that fit, it misses the free energy's thermal part by 12% on average (about 13-fold in a rate at 280 °C), and by far more with bulky ligands, so it's shifted to match a like calculated state where there is one. For a bulky precursor that is bonded or reacting on an insulator's layer, that shift instead comes from fits of ours to how tightly its structure is held, made on about 4,000 calculated states. With each face left out in turn, they miss those states' thermal part by 5% on average (about threefold in a rate at 250 °C). They're less sure in the most crowded states, and at a top that is no saddle. On a conductor's layer the same fits are used, and are less sure, since they were made on insulators. They're corrected there by half of their mean miss on the clean face, for that precursor or else for others. Every site is taken to cover 0.2 nm², to match the calculated one, to ignore its neighbours and to trap each molecule that strikes it while it's empty. Desorption follows from that by detailed balance. “At once” marks a constant over kT/h, about 10¹³ s⁻¹, where this theory fails and no spread is given. A reaction's rate is how fast an unreacted site is converted for good, if that were its only reaction. A product can fall back until its by-product leaves, or until a further step uses it up, which is assumed to take a second. Only the time that a site spends unreacted is counted, so a rate can exceed that step's. A layer's group that leaves as a molecule counts as lost only once it's in the gas. An H atom that splits off an arriving molecule on a metal is assumed not to return. The rate includes the wait for a molecule, so it can't exceed the collisions, and methods that all reach that limit may still differ on the barrier. Tunnelling, other conformers and a weakly bound molecule's free gliding are left out, so the spread isn't the whole error. These are single steps on an ideal face, and not rates of growth.", "celsius": [150, 250, 350], "pressures_Pa": {"inhibitor": 100, "co-reactant": 100}}, "surfaces": {"TiN(100)": {"is": "bare TiN(100)", "work_function_eV": {"r²SCAN+rVV10": 2.79}}, "SiO₂": {"is": "amorphous SiO₂ with 4.1 OH per nm²", "note": "This is one patch of 1.5 nm² of one glass, whose sites differ from each other and from other patches'. It has strained small rings, and hollows about 5 Å deep.", "slab's_band_edges_from_the_vacuum_eV": {"r²SCAN+rVV10": {"highest_filled": -8.15, "lowest_empty": -1.93}, "HSE06-D3(BJ)": {"highest_filled": -9.09, "lowest_empty": -1.75}}}}, "precursor_on_the_clean_surfaces": {"TiN(100)": {"whole_molecule": {"shortest_distances_Å": {"its C to the face's Ti": 2.12, "its O to the face's Ti": 2.11}, "its_most_stretched_bond": "Mo–C, by 9%", "bader_charge_of_the_bound_molecule_e": -1.31, "binding_energy_eV": {"r²SCAN+rVV10": -1.66, "rev-vdW-DF2": -1.1, "optB88-vdW": -1.33, "spread": "0.56 eV (34%)"}, "vibrations": "calculated", "desorption": {"log10_prefactor_per_second_at_250_C": 19.5, "log10_rate_constant_per_second": {"r²SCAN+rVV10": [0.3, 4.0, 6.5], "rev-vdW-DF2": [7.0, 9.4, 11.0], "optB88-vdW": [4.2, 7.2, 9.1], "spread": [6.7, 5.4]}}}, "fastest_reaction_by_r²SCAN+rVV10_at_250_C": {"equation": "Mo(CO)₆ → Mo(CO)₅* + CO* (one of its paths)", "doubts": ["Some of these results are doubtful; see the notes after them."], "sort": "scission of its Mo–CO bond", "lengths_at_its_top_Å": {"Mo–C, parting": 2.5}, "bader_charge_of_the_gas's_atoms_at_its_end_e": -1.59, "reaction_energy_eV": {"r²SCAN+rVV10": -2.49, "rev-vdW-DF2": -1.81, "optB88-vdW": -2.11, "spread": "0.68 eV (27%)"}, "vibrations": "calculated", "log10_prefactor_per_second_at_250_C": 13.7, "notes_on_the_results": {"doubts": ["Its saddle is DFT's version of a proposed path's top, and wasn't joined to the reactants and the product, so a higher one may lie on the way.", "Its reaction energy is that of a lower form of the product, to which no way was calculated."]}}, "other_reactions": [{"equation": "Mo(CO)₆ → MoC₆O₆*, with new covalent bonds", "no_result": "DFT followed it, but its top, its product or its rate was unsound, so its values are left out. As calculated it wasn't clearly faster than those that are given, though it might be."}, {"equation": "Mo(CO)₆ → Mo(CO)₅* + CO* (one of its paths)", "doubts": ["Some of these results are doubtful; see the notes after them."], "r²SCAN+rVV10": {"reaction_energy_eV": -2.49}, "notes_on_the_results": {"doubts": ["Its saddle is very loose, or another motion's.", "Its reaction energy is that of a lower form of the product, to which no way was calculated."]}}]}, "SiO₂": {"cell": "1.45 nm², 101 atoms before the gas, 1×1 k-points and 540 eV", "whole_molecule": {"shortest_distances_Å": {"its O to the face's H": 1.9}, "bader_charge_of_the_bound_molecule_e": 0.0, "binding_energy_eV": {"r²SCAN+rVV10": -0.76, "rev-vdW-DF2": -0.64, "optB88-vdW": -0.95, "HSE06-D3(BJ)": -0.89, "ωB97M-V": -0.78, "spread": "0.31 eV (41%)"}, "vibrations": "calculated", "desorption": {"log10_prefactor_per_second_at_250_C": 17.6, "log10_rate_constant_per_second": {"r²SCAN+rVV10": [9.9, 11.4, 12.3], "rev-vdW-DF2": [11.3, 12.5, "at once"], "optB88-vdW": [7.5, 9.5, 10.8], "HSE06-D3(BJ)": [8.3, 10.1, 11.3], "ωB97M-V": [9.6, 12.2]}}}, "fastest_reaction_by_r²SCAN+rVV10_at_250_C": {"equation": "Mo(CO)₆ → Mo(CO)₅* + CO", "sort": "loss of its CO to the gas", "lengths_at_its_top_Å": {"Mo–C, parting": 3.02, "Mo–O, forming": 2.88}, "reaction_energy_with_the_by_product_in_the_gas_eV": {"r²SCAN+rVV10": 0.25, "rev-vdW-DF2": 0.41, "optB88-vdW": 0.06, "HSE06-D3(BJ)": 0.16, "ωB97M-V": 0.05, "spread": "0.36 eV (144%)"}, "desorption_barrier_of_the_by_product_eV": {"r²SCAN+rVV10": 0.11, "rev-vdW-DF2": 0.09, "optB88-vdW": 0.14, "HSE06-D3(BJ)": 0.12, "ωB97M-V": 0.11, "spread": "0.05 eV (45%)"}, "vibrations": "calculated", "log10_prefactor_per_second_at_250_C": 13.3}}}, "inhibitor_on_the_clean_surfaces": {"TiN(100)": {"whole_molecule": {"shortest_distances_Å": {"its C to the face's Ti": 2.04}, "its_most_stretched_bond": "C–C, by 9%", "bader_charge_of_the_bound_molecule_e": -0.81, "binding_energy_eV": {"r²SCAN+rVV10": -1.14, "rev-vdW-DF2": -0.75, "optB88-vdW": -0.95, "spread": "0.39 eV (34%)"}, "vibrations": "calculated", "desorption": {"log10_prefactor_per_second_at_250_C": 17.9, "log10_rate_constant_per_second": {"r²SCAN+rVV10": [4.8, 7.4, 9.0], "rev-vdW-DF2": [9.4, 12.2], "optB88-vdW": [7.0, 9.1, 10.5]}}}, "fastest_reaction_by_r²SCAN+rVV10_at_250_C": {"equation": "hexyne → C₆H₉* + H*, by C–H scission, on the face's metal atoms", "doubts": ["Some of these results are doubtful; see the notes after them."], "sort": "scission of one of its C–H bonds on the face's metal atoms", "lengths_at_its_top_Å": {"C–H, parting": 1.64}, "bader_charge_of_the_gas's_atoms_at_its_end_e": -1.1, "reaction_energy_eV": {"r²SCAN+rVV10": -0.83, "rev-vdW-DF2": -0.46, "optB88-vdW": -0.69, "spread": "0.37 eV (45%)"}, "vibrations": "calculated", "log10_prefactor_per_second_at_250_C": 13.6, "notes_on_the_results": {"doubts": ["By r²SCAN+rVV10 at 250 °C its H could return within a second, so its rate holds only if that H is carried off.", "Its reaction energy is that of a lower form of the product, to which no way was calculated."]}}, "other_reactions": [{"equation": "hexyne → C₆H₁₀*, with new covalent bonds", "r²SCAN+rVV10": {"reaction_energy_eV": -0.85}, "notes_on_the_results": {"doubts": ["At 250 °C its product mostly falls back."]}}, {"equation": "hexyne → C₆H₉* + H*, by C–H scission, with the H going to the face's N", "r²SCAN+rVV10": {"reaction_energy_eV": -0.33}, "notes_on_the_results": {"doubts": ["At 250 °C its product mostly falls back."]}}]}}, "inhibitor_layers": {"TiN(100)": {"form": "a layer of C₆H₉ from hexyne, held by C–Ti bonds (hexyne → C₆H₉* + ½ H₂)", "doubts": ["Some of these results are doubtful; see the notes after them."], "molecules_in_the_cell": 5, "molecules_per_nm2": 2.8, "height_Å": 5.1, "bonds_to_the_face": {"C–Ti": {"for_each_molecule": 2.0, "mean_Å": 2.38}}, "share_of_the_face_hidden_from_above": 0.89, "widest_opening_from_above_Å": 1.5, "widest_opening_with_one_missing_Å": 4.6, "energy_of_adding_the_first_eV": {"r²SCAN+rVV10": -0.92, "rev-vdW-DF2": -0.7, "optB88-vdW": -0.86, "spread": "0.22 eV (24%)"}, "notes_on_the_results": {"doubts": ["The program warned of the cell with 1 molecule (density in vacuum).", "The program warned of the cell with 2 molecules (density in vacuum).", "The program warned of the cell with 3 molecules (density in vacuum).", "The program warned of the cell with 4 molecules (density in vacuum).", "The program warned of the cell with 5 molecules (density in vacuum).", "The program warned of the cell with 6 molecules (density in vacuum).", "The program warned of the layer with a hole (density in vacuum)."]}}, "SiO₂": {"form": "a layer of C₆H₁₁ from hexyne, held by C–O bonds, in place of some of the face's H (hexyne + H* → C₆H₁₁*)", "doubts": ["Some of these results are doubtful; see the notes after them."], "molecules_in_the_cell": 5, "molecules_per_nm2": 3.4, "height_Å": 4.4, "bonds_to_the_face": {"C–O": {"for_each_molecule": 1.0, "mean_Å": 1.39}}, "share_of_the_face_hidden_from_above": 0.94, "widest_opening_from_above_Å": 1.2, "widest_opening_with_one_missing_Å": 4.1, "face's_protons_left_in_the_cell": {"O–H": 1}, "energy_of_adding_the_first_eV": {"r²SCAN+rVV10": -1.68, "rev-vdW-DF2": -1.61, "optB88-vdW": -1.79, "HSE06-D3(BJ)": -1.78, "ωB97M-V": -1.64, "spread": "0.18 eV (11%)"}, "notes_on_the_results": {"doubts": ["By r²SCAN+rVV10 this form wouldn't be taken up in 100 s at 100 Pa and then stay for a second, between 100 and 300 °C, so the layer may not form.", "The layer with a hole lies 0.3 eV above the best packing of as many molecules, and one of its face's atoms is 1.6 Å from its place on the clean face. So the hole may be more reactive than a site that was never filled."]}}}, "precursor_on_a_full_layer": {"TiN(100)": {"cell": "1.78 nm², with 235 atoms in the slab and its layer, 2×2 k-points and a cutoff of 540 eV", "not_searched": ["No attack on the inhibitor was searched, since none of the usual sorts suits it and this precursor.", "The clean face's reaction Mo(CO)₆ → MoC₆O₆*, with new covalent bonds wasn't searched here."], "whole_molecule": {"shortest_distances_Å": {"its O to the face's Ti": 2.62}, "height_of_its_Mo_above_the_undisturbed_layer's_highest_heavy_atom_Å": 0.8, "bader_charge_of_the_bound_molecule_e": -0.09, "binding_energy_eV": {"r²SCAN+rVV10": -0.54, "rev-vdW-DF2": -0.34}, "vibrations": "estimated", "desorption": {"log10_prefactor_per_second_at_250_C": 16.4, "log10_rate_constant_per_second": {"r²SCAN+rVV10": [11.3, 12.3, 12.9], "rev-vdW-DF2": ["at once", "at once", "at once"], "optB88-vdW": [10.2, 11.4, 12.2]}}}}, "SiO₂": "It wasn't calculated, since this layer isn't shown to stay at any of these temperatures, by any of the methods."}, "precursor_on_a_layer_with_one_molecule_missing": {"TiN(100)": "Its search failed, or found no lasting reaction though the full layer's did, so no value is given.", "SiO₂": "It wasn't calculated, since this layer isn't shown to stay at any of these temperatures, by any of the methods."}, "comparison": {"about": "These are calculated steps on ideal slabs, and no forecast of whether or where a film grows, even where the methods agree. A rule that we built on such steps called 22 of 50 published cases of selective deposition rightly (44%), where always saying “no selectivity” gets 25. What follows comes from the same states as the rates above. The precursor's uptake is how often an empty site gains it for at least a second. Where the bound molecule stays that long, every collision is assumed to count, less any that a calculated saddle before that state turns back. Otherwise it's the collisions times the chance of its likeliest reaction that leaves its central atom there. It has a range where a product can fall back or carry that atom off, or where the whole molecule, if it ignored its neighbours, would fill most sites but leaves within a second, as the further step that uses that state up takes a second or no time. Where r²SCAN+rVV10 has a by-product leave within that second, its calculated exit is the further step, and gives no range. By our own criterion the inhibitor stays where a lone molecule takes the layer's form within 100 s at 100 Pa, and then can't return to the gas within a second. A form that loses an H to a metal, or an acidic one to a bare metallic nitride's N or a metal's adsorbed O (whose hop to the metal is assumed), stays instead unless it's over 0.2 eV uphill in free energy, with that H adsorbed or gone as H₂ at 0.1 Pa, and always where we lack the H's energy. The layer is then taken to be complete, unless heat removes one of its molecules, or takes one over the top of a scission on a metal (other than a β hydrogen's), within a second, which may only thin it, and the precursor then has no rate. Nor has it where a form that wouldn't last crosses such a top, or loses one of two fragments other than H, sooner than it returns to the gas. Otherwise, where no form stays the surface is taken to be clean, though a few molecules may still break there, and where only another form does, whose layer wasn't calculated, the precursor has no rate. A layer is full by our own cut-off on what a further molecule gains, and a missing molecule's site is as it was before the inhibitor came. Further bonds, cross-links and reactions of a molecule's leftover ligands are left out, and only a few sorts of loss were searched. A form that has given off a by-product is assumed not to return, though on a hydroxylated oxide it might, by taking a neighbouring OH's proton.", "the_inhibitor's_fate": {"TiN(100)": {"note": "These leave out its decomposition, which has no calculated rate.", "r²SCAN+rVV10": ["stays unless it decomposes", "stays unless it decomposes", "stays unless it decomposes"], "rev-vdW-DF2": ["reacts too slowly to stay", "reacts too slowly to stay", "stays but may not fill its layer"], "optB88-vdW": ["stays unless it decomposes", "stays unless it decomposes", "stays unless it decomposes"]}, "SiO₂": {"r²SCAN+rVV10": ["reacts too slowly to stay", "reacts too slowly to stay", "reacts too slowly to stay"], "rev-vdW-DF2": ["reacts too slowly to stay", "reacts too slowly to stay", "reacts too slowly to stay"], "optB88-vdW": ["reacts too slowly to stay", "reacts too slowly to stay", "reacts too slowly to stay"], "HSE06-D3(BJ)": ["reacts too slowly to stay", "reacts too slowly to stay", "reacts too slowly to stay"], "ωB97M-V": ["reacts too slowly to stay", "reacts too slowly to stay", "reacts too slowly to stay"]}}, "log10_of_the_precursor's_uptake_on_TiN(100)_over_that_on_SiO₂": {"without the inhibitor": {"r²SCAN+rVV10": [9.9, 8.8, 7.8], "rev-vdW-DF2": [11.5, "7.5 to 9.5", "3.9 to 7.8"], "optB88-vdW": [7.1, 6.4, "3.2 to 6.1"], "spread": [4.4, 3.1, 4.6]}}, "at_250_C": {"the inhibitor": "By r²SCAN+rVV10, on TiN(100) the inhibitor stays unless it decomposes, and on SiO₂ it reacts too slowly to stay. On TiN(100) the layer's form lasts only if the H that it loses is carried off. On TiN(100) no rate is given for the layer's loss by heat or H₂. By rev-vdW-DF2, on TiN(100) it reacts too slowly to stay.", "without the inhibitor": "By r²SCAN+rVV10, on TiN(100) the precursor is taken up by reacting (Mo(CO)₆ → Mo(CO)₅* + CO* (one of its paths)), at about 10^4 s⁻¹. On TiN(100) part of that reaction's way has no calculated top, so the rate may be too high. On SiO₂ the precursor is taken up by reacting (Mo(CO)₆ → Mo(CO)₅* + CO), at about 10^-5 s⁻¹. Its calculated uptake is at least tenfold faster on TiN(100) by all 3 methods."}}, "run_times": {"about": "Measured hours of all the calculations that this pair draws on, most of which other records share. A card is a GPU.", "programs": ["dft", "dft", "PET-MAD-S 1.6.0", "dft-python", "simple-dftd3 1.7"], "r²SCAN+rVV10": {"core_hours": 2193.57}, "rev-vdW-DF2": {"core_hours": 122.04}, "optB88-vdW": {"core_hours": 137.34}, "HSE06-D3(BJ)": {"core_hours": 0.2, "card_hours": 0.11}, "ωB97M-V": {"core_hours": 0.75, "card_hours": 0.21}, "searches, and other runs": {"core_hours": 443.38, "card_hours": 0.24}}}